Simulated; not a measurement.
{"material": "perovskite SrZrO₃ with 1 Sc for Zr and 1 F for O in 8 formula units, in the lowest arrangement found, stress-free", "wanted": "its permittivity, soft modes and gap, as a capacitor's dielectric", "series": ["perovskite SrMO₃ with 1 Sc for M and 1 F for O in 8 formula units, in the lowest arrangement found, stress-free: M changes", "perovskite AZrO₃ with 1 Sc for Zr and 1 F for O in 8 formula units, in the lowest arrangement found, stress-free: A changes", "perovskite SrZrO₃ with 1 M for Zr and 1 F for O in 8 formula units, in the lowest arrangement found, stress-free: M changes", "perovskite SrZrO₃ with 1 Sc for Zr in 8 formula units, made neutral, in the lowest arrangement found, stress-free: what makes it neutral changes"], "method": "Plane-wave PAW DFT in VASP 6.6.1 (a patched build, r10), at 0 K and without spin, in a neutral periodic cell, Sr₈Zr₇ScO₂₃F. It has a cutoff of 600 eV, mostly the GW potentials, a correction for Pulay stress, and 8 k-points, moved a quarter of a step off Γ. The learned potential PET-MAD relaxed all 3 distinct arrangements of the added and missing atoms. It then searched for distortions from 40 shaken starts, and PBEsol relaxed its lowest 3 minima and went on from the lowest. Each functional relaxed the atoms and the lattice itself, and went on downhill wherever a vibration at Γ was unstable, alone or with a strain, whose stiffness was taken from the learned potential. So only distortions with this cell's period were tried. Force constants are by central differences: along all 117 directions in PBEsol, and along the soft and polar ones (18 in r²SCAN+rVV10 and 20 in the LDA) in the others, with PBEsol's between the rest. Optical permittivities and Born charges are by perturbation theory, which VASP doesn't have for meta-GGAs. So each permittivity that is labelled r²SCAN+rVV10 has that functional's structure and forces, but PBEsol's optical part and Born charges on that structure. For fields of 1 MV/cm, the atoms are relaxed at fixed strain under the field's forces on their zero-field Born charges, with the symmetry that the field leaves. Gaps are on a finer mesh through Γ. A hybrid's is for the r²SCAN+rVV10 structure, as PBEsol's gap there plus the hybrid's change from it on a coarse mesh. The dielectric-dependent hybrid is PBE0 with its share of exact exchange set to 1 over PBEsol's mean optical permittivity there.", "definitions": "Permittivities are relative and at fixed strain, for one domain with classical ions at 0 K, and have no part from moving walls, hopping defects or carriers. a, b and c are the conventional axes of the ideal perovskite structure, as this cell deforms them. Where it shears them, values along a, b and c are along the three perpendicular directions that lie nearest to them. A mean is a third of the trace. A numerical range is for every force constant being 0.1 eV/Å² stiffer or softer, and a permittivity is given as over a value where a direction that carries a dipole is too flat to resolve. The permittivity between two fields is the change in electric displacement over the change in field, each applied to the relaxed cell. An axis's soft mode is the lowest transverse vibration that gives at least a tenth of the ions' permittivity along it, or else the one that gives most. Where several give about a tenth, a slight change in the forces can change which that is. A negative frequency is an imaginary one. A polar distortion is one that allows a polarisation which the ions on their ideal sites wouldn't, and may be only a dopant's off-centring. Shifts are from the nearest ideal sites, less the anions' mean shift. Their polarisation has no part from the electrons, and includes that of the atoms that move around a dopant or vacancy, which isn't ferroelectricity. Space groups hold within 0.012 Å, and coordinations are Hoppe's effective ones. A cell's framework is the bonds of the cations on Zr's sites, up to 1.3 times each one's mean length. The cell counts as its phase while it keeps most of the ideal framework's bonds, gains few others, and keeps roughly its shape, so it may be tilted, distorted, or rebuilt around a dopant.", "known_errors": ["Against measurements, where the first method is judged by marks that were set beforehand. In these checks alone, a cell with any polar distortion counts as having a 1/ε of 0, since none of the measured crystals is ferroelectric.", "1/ε of zirconates, hafnates, scandates and like perovskites at room temperature, in r²SCAN+rVV10, PBEsol and the LDA: 22 values are off by a mean 10%, 13% and 11%, or with signs −2.5%, −8% and −2.3% (mark 20%). That passes.", "1/ε between undoped oxides or their axes, in r²SCAN+rVV10, PBEsol and the LDA: 20 changes are off by 23%, 24% and 26% of their mean size (mark 50%); the sign is right in 20, 20 and 20 of 20 (mark 80%). That passes. Scored again afterwards, with each polar cell's own permittivity: 20 changes are off by 24%, 26% and 26% of their mean size; the sign is right in 20, 19 and 20 of 20.", "1/ε with doping or alloying, in rutile, perovskites and MgO, where Al in rutile has only a sign, in r²SCAN+rVV10, PBEsol and the LDA: 7 changes are off by 132%, 122% and 136% of their mean size (mark 50%); the sign is right in 8, 5 and 7 of 10 (mark 80%). That misses. Scored again afterwards, with each polar cell's own permittivity: 7 changes are off by 62%, 72% and 63% of their mean size; the sign is right in 8, 6 and 7 of 10.", "The permittivity in a field has no check against measurements for such oxides.", "Undoped oxides' soft modes at room temperature, in r²SCAN+rVV10, PBEsol and the LDA: 11 values are off by a mean 17%, 27% and 15%, or with signs −14%, −27% and −9% (mark 15%). That misses.", "Undoped oxides' lattice constants at room temperature, in r²SCAN+rVV10, PBEsol and the LDA: 12 values are off by a mean 0.2%, 0.3% and 1.2%, or with signs −0.2%, −0.3% and −1.2% (mark 0.5%). That passes.", "Undoped oxides' optical permittivity, which for the first method is PBEsol's on its structure, in r²SCAN+rVV10, PBEsol and the LDA: 7 values are off by a mean 15%, 16% and 15%, or with signs 15%, 16% and 15% (mark 10%). That misses.", "Undoped oxides' gaps, mostly optical ones, in HSE06, the dielectric-dependent hybrid, r²SCAN+rVV10, PBEsol and the LDA: 18 values are off by a mean 8%, 6%, 29%, 42% and 40%, or with signs −2.6%, 3.0%, −29%, −42% and −40% (mark 10%); 11 changes are off by 38%, 20%, 38%, 48% and 43% of their mean size (mark 50%); the sign is right in 10, 11, 10, 9 and 10 of 11 (mark 80%). That passes.", "A ferroelectric cell's permittivity is that of one frozen domain. So a dopant or strain that makes it more polar can lower it here, and yet raise it at room temperature, by bringing the Curie point nearer. No such permittivity has a check against measurements.", "A finer k-mesh moved a soft mode's force constant by up to 0.1 eV/Å² in rutile, anatase and SrTiO₃, which is about 3% of a permittivity of 100, and 30% of one of 1,000. Equivalent axes can differ by as much. Four cases were repeated whole on finer meshes, which moved their gaps by under 1%.", "In the first 63 repeats in Quantum ESPRESSO, with other potentials, PBEsol's 1/ε differed by a median 3%. Soft crystals differed more: KTaO₃'s permittivity was about 330 here and 2,500 there, and BaO's 109 and 75.", "A doped cell is one arrangement, and not an average over them. So the arrangement, and the cell's shape, can decide the sign of a change, and of a trend with the share.", "The learned potential slightly favours polar forms. Of the first 135 cells that were searched again from another seed, two ended lower, by 1 and 4 meV per formula unit. "], "doubts": ["Some of these results are doubtful; see the notes after them."], "static_permittivity_along_a_b_c": {"r²SCAN+rVV10": [29.8, 32.3, 29.7], "LDA": [28.5, 31.3, 28.5]}, "mean_static_permittivity": {"r²SCAN+rVV10": 30.6, "LDA": 29.4}, "principal_static_permittivities": {"r²SCAN+rVV10": [27.9, 30.8, 33.1], "LDA": [26.8, 29.6, 31.9]}, "optical_permittivity_along_a_b_c": {"LDA": [4.59, 4.46, 4.59]}, "soft_mode_along_a_b_c_per_cm": {"r²SCAN+rVV10": [222, 122, 217], "LDA": [221, 119, 215]}, "its_share_of_the_ions'_permittivity": {"r²SCAN+rVV10": [0.19, 0.18, 0.12], "LDA": [0.16, 0.12]}, "gap_eV": {"r²SCAN+rVV10": 4.24, "LDA": 3.73, "HSE06": 5.32, "dielectric-dependent hybrid": 5.79}, "dielectric-dependent_hybrid's_share_of_exact_exchange": 0.22, "space_group": {"r²SCAN+rVV10": "P1, with a polar distortion", "PBEsol": "P1, with a polar distortion", "LDA": "P1, with a polar distortion"}, "a_b_c_A": {"r²SCAN+rVV10": [4.096, 4.098, 4.097], "LDA": [4.052, 4.049, 4.053]}, "angles_deg": {"r²SCAN+rVV10": [90.0, 90.4, 90.0], "LDA": [90.0, 90.6, 90.0]}, "volume_per_formula_unit_A3": {"r²SCAN+rVV10": 68.77, "LDA": 66.49}, "mean_polar_shift_of_Zr_along_a_b_c_A": {"r²SCAN+rVV10": [0.002, 0.022, 0.005], "LDA": [0.001, 0.021, 0.005]}, "polarisation_of_the_ions'_shifts_by_formal_charges_uC_per_cm2": {"r²SCAN+rVV10": 1.7, "LDA": 1.7}, "mean_angle_at_the_anions_that_join_octahedra_deg": {"r²SCAN+rVV10": 155.5, "LDA": 154.1}, "what_explains_them_in_r²SCAN+rVV10": {"by_element": {"Sr": {"mean_bond_A": 2.663, "shortest_bond_A": 2.502, "coordination": 7.7, "largest_shift_A": 0.2}, "Zr": {"mean_bond_A": 2.094, "shortest_bond_A": 1.972, "coordination": 6.0, "largest_shift_A": 0.13}, "Sc": {"mean_bond_A": 2.091, "shortest_bond_A": 2.03, "coordination": 5.9, "largest_shift_A": 0.09}, "O": {"largest_shift_A": 0.5}, "F": {"largest_shift_A": 0.48}}, "framework's_bonds": {"ideal": 48, "lost": 0, "new": 0}, "valence_edge": {"over_the_mean_potential_at_the_oxygen_cores_eV": 121.58, "elements'_shares": {"O": 0.94}}, "conduction_edge": {"over_the_mean_potential_at_the_oxygen_cores_eV": 125.83, "elements'_shares": {"Zr": 0.85, "Sr": 0.07, "O": 0.06}}}, "changes": {"from": "perovskite SrZrO₃, stress-free", "1000 over the mean static permittivity": {"r²SCAN+rVV10": 3.6, "LDA": 3.5, "methods_agree_on_the_sign": "yes"}, "the permittivity between fields of ±1 MV/cm along the most polarisable axis": {"r²SCAN+rVV10": -3.7, "LDA": -3.3, "methods_agree_on_the_sign": "yes"}, "the gap, in eV": {"r²SCAN+rVV10": -0.06, "LDA": -0.07, "HSE06": -0.03, "dielectric-dependent hybrid": 0.02, "methods_agree_on_the_sign": "too close to tell"}}, "r²SCAN+rVV10_structure": {"cell_A": [[8.192, -0.002, -0.027], [-0.002, 8.196, 0.001], [-0.027, 0.001, 8.194]], "fractional_positions": {"Sr": "0.9885 0.9965 0.0197; 0.9785 0.9979 0.5085; 0.0094 0.5074 0.9828; 0.0177 0.5056 0.4905; 0.4796 0.9946 0.0101; 0.4895 0.9955 0.5197; 0.5230 0.5049 0.9919; 0.5090 0.5037 0.4805", "Zr": "0.2497 0.2491 0.2493; 0.2536 0.2646 0.7536; 0.2496 0.7507 0.2502; 0.7493 0.2503 0.2496; 0.7501 0.2495 0.7497; 0.7493 0.7508 0.2503; 0.7501 0.7509 0.7496", "Sc": "0.2525 0.7395 0.7525", "O": "0.2175 0.2021 0.9973; 0.9998 0.2076 0.2826; 0.2972 0.0005 0.2810; 0.2843 0.2850 0.5022; 0.0026 0.2865 0.7151; 0.2187 0.7926 0.0000; 0.9988 0.7911 0.2817; 0.2021 0.4988 0.2220; 0.2807 0.7132 0.5005; 0.0001 0.7116 0.7193; 0.2830 0.4986 0.8015; 0.7831 0.2934 0.9991; 0.4992 0.2929 0.2156; 0.7201 0.0004 0.2023; 0.7166 0.2075 0.4993; 0.4981 0.2017 0.7807; 0.7995 0.0009 0.7785; 0.7804 0.7096 0.0004; 0.5001 0.7092 0.2186; 0.7789 0.5005 0.2970; 0.7188 0.7924 0.4990; 0.4999 0.7943 0.7790; 0.7027 0.4990 0.7194", "F": "0.2181 0.9991 0.6998"}}, "notes_on_the_results": {"doubts": ["In r²SCAN+rVV10 and PBEsol the cell is polar, so its permittivity may be a frozen ferroelectric's, and far from that at room temperature."]}, "run_times": ["a search with the learned potential PET-MAD (40 atoms): 180 s on 16 vCPUs (AMD EPYC).", "PBEsol relaxation in VASP, 4 runs (40 atoms): 264 to 461 s each on 32 vCPUs (AMD EPYC).", "PBEsol forces on displaced atoms in VASP, 13 runs (40 atoms): 1,229 to 2,428 s each on 32 vCPUs (AMD EPYC, Intel Xeon).", "r²SCAN+rVV10 relaxation in VASP (40 atoms): 953 s on 32 vCPUs (AMD EPYC).", "PBEsol permittivity and Born charges by perturbation theory in VASP, 2 runs (40 atoms): 1,941 to 2,162 s each on 32 vCPUs (AMD EPYC, Intel Xeon).", "r²SCAN+rVV10 forces on displaced atoms in VASP, 7 runs (40 atoms): 623 to 1,523 s each on 32 vCPUs (AMD EPYC, Intel Xeon).", "r²SCAN+rVV10 relaxation under constant forces in VASP, 2 runs (40 atoms): 658 to 1,010 s each on 32 vCPUs (AMD EPYC).", "r²SCAN+rVV10 levels on a fine mesh in VASP (40 atoms): 635 s on 32 vCPUs (AMD EPYC).", "PBEsol relaxation under constant forces in VASP, 2 runs (40 atoms): 204 to 364 s each on 32 vCPUs (AMD EPYC, Intel Xeon).", "PBEsol levels on a fine mesh in VASP, 2 runs (40 atoms): 676 to 779 s each on 32 vCPUs (AMD EPYC).", "LDA relaxation in VASP (40 atoms): 529 s on 32 vCPUs (AMD EPYC).", "LDA forces on displaced atoms in VASP, 4 runs (40 atoms): 326 to 1,851 s each on 32 vCPUs (AMD EPYC, Intel Xeon).", "LDA permittivity and Born charges by perturbation theory in VASP (40 atoms): 1,734 s on 32 vCPUs (AMD EPYC).", "LDA relaxation under constant forces in VASP, 2 runs (40 atoms): 309 to 316 s each on 32 vCPUs (AMD EPYC).", "LDA levels on a fine mesh in VASP (40 atoms): 713 s on 32 vCPUs (AMD EPYC).", "HSE06 single point in VASP (40 atoms): 702 s on 32 vCPUs (Intel Xeon).", "dielectric-dependent hybrid single point in VASP (40 atoms): 1,325 s on 32 vCPUs (AMD EPYC)."]}